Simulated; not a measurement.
{"title": "A matched pair for the selective deposition of Mo: MoCl₅, with SiMe₂(NMe₂)₂ as the inhibitor, on Co(0001) and on SiO₂", "precursor": "MoCl₅ [molybdenum pentachloride]", "inhibitor": "SiMe₂(NMe₂)₂ [bis(dimethylamino)dimethylsilane]", "co-reactant": "H₂ [hydrogen]", "series": ["Selective deposition: MoCl₅ [molybdenum pentachloride], after SiMe₂(NMe₂)₂ [bis(dimethylamino)dimethylsilane], on two surfaces. The first is each member in turn, and the second is amorphous SiO₂ with 4.1 OH per nm²", "Selective deposition: each precursor, after SiMe₂(NMe₂)₂ [bis(dimethylamino)dimethylsilane], on two surfaces. The first is bare Co(0001), and the second is amorphous SiO₂ with 4.1 OH per nm²", "Selective deposition: MoCl₅ [molybdenum pentachloride], after each inhibitor, on two surfaces. The first is bare Co(0001), and the second is amorphous SiO₂ with 4.1 OH per nm²"], "method": "Plane-wave PAW DFT, on periodic slabs. Learned potentials quenched any glass and proposed the poses and paths, and r²SCAN+rVV10 refined the lowest, so it gives the structures, bond lengths and charges. The other functionals' energies are single points on those structures, with hybrids only where the slab has a gap. A lower pose or path may exist, and only a few sorts of first reaction were searched. On a layer those were up to three sorts at what is left of the surface, and one attack on the inhibitor.", "known_errors": "Such calculations failed our test of whether they predict a measured selectivity. A kinetic rule, which we fixed beforehand, turned their energies into a call of growth on one surface, on the other, or with no selectivity. It was right for 22 of 50 published cases (44%), where always saying “no selectivity” is right for 25. Of the 25 selective cases it got 6 and had 3 backwards, and it called 9 of the other 25 selective. Where all the functionals agreed it was right for 19 of 38. On 24 further cases it got 11, as does that same guess. This tests the slabs, the energies and that rule together, and says nothing of any one energy's accuracy. The simpler comparisons of rates that are given here weren't tested themselves, and neither they nor the methods' agreement should be read as a forecast of whether or where a film grows. Each surface is one small, ideal patch, which is taken to stay as it is. A rate is that of the most reactive site that was found, however scarce, so a face with few such sites can seem as reactive as one with many. Steps, grain boundaries, dirt, later reactions, the precursor's decomposition in the gas and the growth of nuclei are left out, so a ratio of first steps' rates isn't a film's selectivity. This method's transition states missed our check against measurements: r²SCAN+rVV10 put 18 of 19, mostly of small molecules on silicon and metals, lower against the gas than experiments do, and was off by 0.38 eV on average (76% of their mean size, or 3.7 decades in a rate at 250 °C), and rev-vdW-DF2 by 0.30 eV (59%). A second check judged r²SCAN+rVV10's mean errors by pass marks that we fixed beforehand. Its measurements are mostly of small molecules, and its desorptions mostly of weakly bound ones, near 200 K. The 55 free-energy barriers to desorption from metals were 22% off, mostly too high, which passes, but is no better than guessing one value for all (rev-vdW-DF2 was 30% off, mostly too low, and misses). Without Au and Ag r²SCAN+rVV10's error is 32%, which would miss. The 31 on bare oxides and graphite were 18% off, which passes (rev-vdW-DF2 was 29% off, and misses). The 20 prefactors of desorption were 1.5 decades off, mostly too high, which only just passes, but is no better than guessing one value for all. The 16 free-energy barriers to a first reaction on metals were 26% off, mostly too low, which misses (rev-vdW-DF2 was 26% off, mostly too low, and misses). The 14 free-energy barriers to a layer's decomposition on metals were 51% off, mostly too high, which misses, and is no better than guessing one value for all (rev-vdW-DF2 was 50% off, and misses). The worst was four times too high, in a perfect layer that left its fragments no free site, and 3 more layers gave no value. The 10 chances that a precursor reacts at a collision were 4.2 decades off, too high in 8, which misses, and is no better than guessing one value for all (rev-vdW-DF2 was 4.0 decades off, too high in 8, and misses). About half of those references are our estimates from the dose that saturates a face, whereas the calculation is for its best site. The 12 chances that H₂ or CH₄ reacts at a collision with a metal were 1.6 decades off, too high in 12, which passes (rev-vdW-DF2 was 1.0 decades off, too high in 10, and passes). The 43 full layers' densities were 27% off, which misses. On metals the outcome was right for 42 of 43 molecules that react on heating, and 18 of 27 that leave whole, which misses. Another 5 of its slowest cases hadn't ended. No rate was checked for a precursor of Mo, Ru or Hf, on a native oxide, or for any precursor on a layer. The SiO₂ slab isn't in its lowest form. The values here count from the slab as it was prepared, unless they say otherwise.", "definitions": "Energies are electronic ones, in eV, with no zero-point term. A binding energy, a top and a reaction energy count from the surface and the molecule apart, and are negative where they lie lower. A reaction's top is its highest saddle, or what stands in for one, and its products may lie higher still. Its barrier is that top above the whole molecule's bound state, as it's given. No barrier was searched between that state and the gas or a path's start, so the desorption barrier is taken as the binding's size. A reaction's values are those of the site where its path was followed, and its product may lie lower at another. A table of the fastest reaction's rates takes each method's own fastest at each temperature. But on a layer each reaction's way in from the gas was followed too, and gives the top where it's the harder step. A layer's loss counts from the intact layer, with any co-reactant apart. It's that of one of the better-held molecules, so a weaker one may go sooner, and the last ones later. A method that has no value for it is given r²SCAN+rVV10's in the fates. Those and the uptakes are a freshly dosed layer's, before any co-reactant. A star marks what is bound to the surface, and ·H a molecule or ligand that has taken up a hydrogen.", "rates": {"about": "Rates are by transition-state theory, from each named method's energies on r²SCAN+rVV10's structures, with a value for each temperature. The spread is the range of the methods' logarithms. rev-vdW-DF2 and optB88-vdW are close kin, so their agreement shows little. Gases are ideal, with their translation, rigid rotation, symmetry number and spin. Calculated vibrations are r²SCAN+rVV10's harmonic ones, of the whole molecule and of the surface's light atoms that it engages. A small imaginary one counts as real, and any under 50 cm⁻¹ is raised to that. Vibrations from the clean face are r²SCAN+rVV10's harmonic ones for the same sort of state without the inhibitor, so they leave out any entropy that crowding takes. Estimated vibrations come from a rule of ours, which turns a gas's rigid motions into soft vibrations and is fitted to calculated ones, so their prefactors are only typical ones. On 919 calculated states, most of them outside that fit, it misses the free energy's thermal part by 12% on average (about 13-fold in a rate at 280 °C), and by far more with bulky ligands, so it's shifted to match a like calculated state where there is one. Every site is taken to cover 0.2 nm², to match the calculated one, to ignore its neighbours and to trap each molecule that strikes it while it's empty. Desorption follows from that by detailed balance. “At once” marks a constant over kT/h, about 10¹³ s⁻¹, where this theory fails and no spread is given. A reaction's rate is how fast an unreacted site is converted for good, if that were its only reaction. A product can fall back until its by-product leaves, or until a further step uses it up, which is assumed to take a second. Only the time that a site spends unreacted is counted, so a rate can exceed that step's. A reaction with no barrier, whose product lies below the bound molecule, is taken straight from the gas, with no wait as that molecule, so its rate is an upper limit. A layer's group that leaves as a molecule counts as lost only once it's in the gas. An H atom that splits off an arriving molecule on a metal is assumed not to return. The rate includes the wait for a molecule, so it can't exceed the collisions, and methods that all reach that limit may still differ on the barrier. Tunnelling, other conformers and a weakly bound molecule's free gliding are left out, so the spread isn't the whole error. These are single steps on an ideal face, and not rates of growth.", "celsius": [250, 400, 550], "pressures_Pa": {"precursor": 10, "inhibitor": 100, "co-reactant": 100}}, "surfaces": {"Co(0001)": {"is": "bare Co(0001)", "work_function_eV": {"r²SCAN+rVV10": 5.11}}, "SiO₂": {"is": "amorphous SiO₂ with 4.1 OH per nm²", "note": "This is one patch of 1.5 nm² of one glass, whose sites differ from each other and from other patches'. It has strained small rings, and hollows about 5 Å deep.", "slab's_band_edges_from_the_vacuum_eV": {"r²SCAN+rVV10": {"highest_filled": -8.15, "lowest_empty": -1.93}, "HSE06-D3(BJ)": {"highest_filled": -9.09, "lowest_empty": -1.75}}}}, "precursor_on_the_clean_surfaces": {"Co(0001)": {"cell": "0.84 nm², 64 atoms before the gas, 3×3 k-points and 510 eV", "doubts": ["Some of these results are doubtful; see the notes after them."], "whole_molecule": {"held_by": "3 bonds between its Mo and the face's Co and 10 bonds between its Cl and the face's Co", "shortest_distances_Å": {"its Mo to the face's Co": 2.64, "its Cl to the face's Co": 2.32}, "its_most_stretched_bond": "Mo–Cl, by 22%", "bader_charge_of_the_bound_molecule_e": -1.38, "binding_energy_eV": {"r²SCAN+rVV10": -4.72, "rev-vdW-DF2": -3.93, "optB88-vdW": -3.9, "spread": "0.82 eV (17%)"}, "vibrations": "calculated", "desorption": {"log10_prefactor_per_second_at_400_C": 17.1, "log10_rate_constant_per_second": {"r²SCAN+rVV10": [-27.1, -17.2, -11.0], "rev-vdW-DF2": [-19.4, -11.3, -6.1], "optB88-vdW": [-19.2, -11.0, -5.9], "spread": [7.9, 6.2, 5.1]}}}, "fastest_reaction_by_r²SCAN+rVV10_at_400_C": {"equation": "MoCl₅ → MoCl₄* + Cl*", "doubts": ["Some of these results are doubtful; see the notes after them."], "sort": "scission of its Mo–Cl bond", "bader_charge_of_the_gas's_atoms_at_its_end_e": -1.61, "reaction_energy_eV": {"r²SCAN+rVV10": -5.56, "rev-vdW-DF2": -4.76, "optB88-vdW": -4.7, "spread": "0.86 eV (15%)"}, "vibrations": "calculated", "notes_on_the_results": {"doubts": ["No barrier was found on the path to its product, so its rate is an upper limit.", "Its reaction energy is that of a lower form of the product, to which no way was calculated."]}}, "log10_rate_of_the_fastest_reaction_per_site_per_second": {"r²SCAN+rVV10": [4.1, 4.1, 4.0], "rev-vdW-DF2": [4.1, 4.1, 4.0], "optB88-vdW": [4.1, 4.1, 4.0], "spread": [0.0, 0.0, 0.0]}, "notes_on_the_results": {"doubts": ["The bound molecule has a bond far longer than in the gas (Mo–Cl, by 22%), so it's only loosely called whole."]}}, "SiO₂": {"cell": "1.45 nm², 101 atoms before the gas, 1×1 k-points and 540 eV", "whole_molecule": {"held_by": "1 bond between its Mo and the face's O and 1 hydrogen bond between its Cl and the face's H", "shortest_distances_Å": {"its Mo to the face's O": 2.28, "its Cl to the face's H": 2.11}, "bader_charge_of_the_bound_molecule_e": -0.04, "binding_energy_eV": {"r²SCAN+rVV10": -1.08, "rev-vdW-DF2": -0.9, "optB88-vdW": -1.18, "HSE06-D3(BJ)": -1.15, "spread": "0.28 eV (26%)"}, "vibrations": "calculated", "desorption": {"log10_prefactor_per_second_at_400_C": 17.6, "log10_rate_constant_per_second": {"r²SCAN+rVV10": [8.3, 10.4, 11.7], "rev-vdW-DF2": [10.0, 11.7, 12.8], "optB88-vdW": [7.4, 9.7, 11.1], "HSE06-D3(BJ)": [7.6, 9.9, 11.3], "spread": [2.6, 2.0, 1.7]}}}, "fastest_reaction_by_r²SCAN+rVV10_at_400_C": {"equation": "O–H* + MoCl₅ → O–MoCl₄* + HCl", "doubts": ["Some of these results are doubtful; see the notes after them."], "sort": "exchange of its Cl with the face's O–H", "lengths_at_its_top_Å": {"O–H, parting": 1.83, "H–Cl, forming": 1.31, "Mo–O, forming": 1.96}, "barrier_eV": {"r²SCAN+rVV10": 0.66, "rev-vdW-DF2": 0.6, "optB88-vdW": 0.56, "HSE06-D3(BJ)": 0.64, "spread": "0.10 eV (15%)"}, "top_eV": {"r²SCAN+rVV10": -0.41, "rev-vdW-DF2": -0.31, "optB88-vdW": -0.62, "HSE06-D3(BJ)": -0.51, "spread": "0.31 eV (76%)"}, "reaction_energy_with_the_by_product_in_the_gas_eV": {"r²SCAN+rVV10": -0.2, "rev-vdW-DF2": -0.15, "optB88-vdW": -0.4, "HSE06-D3(BJ)": -0.35, "spread": "0.25 eV (125%)"}, "the_same_with_the_product_settled_to_a_lower_form_which_the_rates_do_not_use_eV": {"r²SCAN+rVV10": -0.67, "rev-vdW-DF2": -0.5, "optB88-vdW": -0.65, "HSE06-D3(BJ)": -0.72, "spread": "0.22 eV (33%)"}, "desorption_barrier_of_the_by_product_eV": {"r²SCAN+rVV10": 0.34, "rev-vdW-DF2": 0.31, "optB88-vdW": 0.4, "HSE06-D3(BJ)": 0.37, "spread": "0.09 eV (26%)"}, "vibrations": "calculated", "log10_prefactor_per_second_at_400_C": 13.3, "notes_on_the_results": {"doubts": ["Another proposed path, which might be lower, came to nothing in DFT."]}}, "log10_rate_of_the_fastest_reaction_per_site_per_second": {"r²SCAN+rVV10": [3.1, 2.3, 1.8], "rev-vdW-DF2": [2.2, 1.6, 1.2], "optB88-vdW": [4.1, 3.7, 3.1], "HSE06-D3(BJ)": [3.8, 3.0, 2.4], "spread": [1.9, 2.1, 1.9]}, "other_reactions": [{"equation": "MoCl₅ → MoCl₄* + Cl*", "no_result": "DFT followed it, but its top, its product or its rate was unsound, so its values are left out. As calculated it wasn't clearly faster than those that are given, though it might be."}]}}, "inhibitor_on_the_clean_surfaces": {"Co(0001)": {"cell": "0.84 nm², 64 atoms before the gas, 3×3 k-points and 510 eV", "doubts": ["Some of these results are doubtful; see the notes after them."], "whole_molecule": {"held_by": "2 bonds between its N and the face's Co", "shortest_distances_Å": {"its N to the face's Co": 2.26}, "its_most_stretched_bond": "Si–N, by 4%", "bader_charge_of_the_bound_molecule_e": -0.03, "binding_energy_eV": {"r²SCAN+rVV10": -1.42, "rev-vdW-DF2": -1.1, "optB88-vdW": -1.23, "spread": "0.32 eV (23%)"}, "vibrations": "calculated", "desorption": {"log10_prefactor_per_second_at_400_C": 20.0, "log10_rate_constant_per_second": {"r²SCAN+rVV10": [7.3, 10.2, 12.0], "rev-vdW-DF2": [10.5, 12.6, "at once"], "optB88-vdW": [9.2, 11.6, 13.1], "spread": [3.2, 2.4, null]}}}, "fastest_reaction_by_r²SCAN+rVV10_at_400_C": {"equation": "SiMe₂(NMe₂)₂ → C₆H₁₇N₂Si* + H*, by C–H scission", "doubts": ["Some of these results are doubtful; see the notes after them."], "sort": "scission of one of its C–H bonds", "lengths_at_its_top_Å": {"C–H, parting": 1.53}, "bader_charge_of_the_gas's_atoms_at_its_end_e": -0.79, "barrier_eV": {"r²SCAN+rVV10": 0.67, "rev-vdW-DF2": 0.58, "optB88-vdW": 0.7, "spread": "0.12 eV (18%)"}, "top_eV": {"r²SCAN+rVV10": -0.75, "rev-vdW-DF2": -0.52, "optB88-vdW": -0.53, "spread": "0.23 eV (31%)"}, "reaction_energy_eV": {"r²SCAN+rVV10": -1.62, "rev-vdW-DF2": -1.27, "optB88-vdW": -1.27, "spread": "0.35 eV (22%)"}, "vibrations": "calculated", "log10_prefactor_per_second_at_400_C": 12.5, "notes_on_the_results": {"doubts": ["By r²SCAN+rVV10 at 400 °C its H could return within a second, so its rate holds only if that H is carried off.", "On its path the molecule comes near its periodic image, so the values include that contact.", "Its reaction energy is that of a lower form of the product, to which no way was calculated."]}}, "log10_rate_of_the_fastest_reaction_per_site_per_second": {"r²SCAN+rVV10": [4.9, 3.4, 2.3], "rev-vdW-DF2": [2.9, 1.6, 0.9], "optB88-vdW": [3.0, 1.7, 1.0], "spread": [2.0, 1.8, 1.4]}, "other_reactions": [{"equation": "SiMe₂(NMe₂)₂ → SiMe₂(NMe₂)* + NMe₂*", "doubts": ["Some of these results are doubtful; see the notes after them."], "r²SCAN+rVV10": {"top_eV": -0.56, "reaction_energy_eV": -1.49}, "notes_on_the_results": {"doubts": ["At 400 °C its product mostly falls back.", "On its path the molecule comes near its periodic image, so the values include that contact.", "Its reaction energy is that of a lower form of the product, to which no way was calculated."]}}], "notes_on_the_results": {"doubts": ["The bound molecule comes within 2.8 Å of its periodic image, so its energy includes that contact."]}}, "SiO₂": {"cell": "1.45 nm², 101 atoms before the gas, 1×1 k-points and 540 eV", "whole_molecule": {"held_by": "2 hydrogen bonds between its N and the face's H", "shortest_distances_Å": {"its N to the face's H": 1.6}, "bader_charge_of_the_bound_molecule_e": 0.17, "binding_energy_eV": {"r²SCAN+rVV10": -1.3, "rev-vdW-DF2": -1.23, "optB88-vdW": -1.45, "HSE06-D3(BJ)": -1.28, "ωB97M-V": -1.21, "spread": "0.24 eV (18%)"}, "vibrations": "calculated", "desorption": {"log10_prefactor_per_second_at_400_C": 20.0, "log10_rate_constant_per_second": {"r²SCAN+rVV10": [8.5, 11.1, 12.7], "rev-vdW-DF2": [9.1, 11.5, 13.1], "optB88-vdW": [7.0, 9.9, 11.8], "HSE06-D3(BJ)": [8.6, 11.2, 12.8], "ωB97M-V": [9.3, 11.7, 13.2], "spread": [2.3, 1.8, 1.4]}}}, "fastest_reaction_by_r²SCAN+rVV10_at_400_C": {"equation": "O–H* + SiMe₂(NMe₂)₂ → O–SiMe₂(NMe₂)* + HNMe₂", "sort": "exchange of its NMe₂ with the face's O–H", "lengths_at_its_top_Å": {"O–H, parting": 1.95, "H–N, forming": 1.02, "Si–O, forming": 2.2}, "barrier_eV": {"r²SCAN+rVV10": 0.5, "rev-vdW-DF2": 0.55, "optB88-vdW": 0.45, "HSE06-D3(BJ)": 0.6, "ωB97M-V": 0.35, "spread": "0.25 eV (50%)"}, "top_eV": {"r²SCAN+rVV10": -0.8, "rev-vdW-DF2": -0.68, "optB88-vdW": -0.99, "HSE06-D3(BJ)": -0.69, "ωB97M-V": -0.86, "spread": "0.31 eV (39%)"}, "desorption_barrier_of_the_by_product_eV": {"r²SCAN+rVV10": 0.41, "rev-vdW-DF2": 0.37, "optB88-vdW": 0.54, "HSE06-D3(BJ)": 0.41, "ωB97M-V": 0.45, "spread": "0.17 eV (41%)"}, "vibrations": "calculated", "log10_prefactor_per_second_at_400_C": 11.3}, "log10_rate_of_the_fastest_reaction_per_site_per_second": {"r²SCAN+rVV10": [2.3, 1.0, 0.1], "rev-vdW-DF2": [1.2, 0.1, -0.6], "optB88-vdW": [4.1, 2.4, 1.3], "HSE06-D3(BJ)": [1.2, 0.1, -0.6], "ωB97M-V": [2.9, 1.4, 0.5], "spread": [2.9, 2.3, 1.9]}}}, "inhibitor_layers": {"Co(0001)": {"form": "a layer of SiC₆H₁₇N₂ from SiMe₂(NMe₂)₂, held by C–Co and N–Co bonds (SiMe₂(NMe₂)₂ → SiC₆H₁₇N₂* + ½ H₂)", "doubts": ["Some of these results are doubtful; see the notes after them."], "molecules_in_the_cell": 1, "molecules_per_nm2": 0.7, "height_Å": 5.2, "bonds_to_the_face": {"Si–Co": {"for_each_molecule": 1.0, "mean_Å": 2.83}, "C–Co": {"for_each_molecule": 1.0, "mean_Å": 2.04}, "N–Co": {"for_each_molecule": 2.0, "mean_Å": 2.19}}, "share_of_the_face_hidden_from_above": 0.36, "widest_opening_from_above_Å": 6.7, "energy_of_adding_the_first_eV": {"r²SCAN+rVV10": -1.2, "rev-vdW-DF2": -0.86, "optB88-vdW": -0.88, "spread": "0.34 eV (28%)"}, "loss_by_heat": {"equation": "C₆H₁₇N₂Si* → CH₂* + C₅H₁₅N₂Si*", "doubts": ["Only the scission of one of each molecule's Si–C bonds was searched. Its other bonds may part far sooner.", "Some of these results are doubtful; see the notes after them."], "top_eV": {"r²SCAN+rVV10": 0.26, "rev-vdW-DF2": 0.13, "optB88-vdW": 0.23, "spread": "0.13 eV (50%)"}, "reaction_energy_eV": {"r²SCAN+rVV10": 0.13, "rev-vdW-DF2": -0.12, "optB88-vdW": -0.02, "spread": "0.25 eV (192%)"}, "vibrations": "calculated and estimated", "log10_rate_of_crossing_its_top_per_molecule_per_second": {"r²SCAN+rVV10": [10.6, 11.1, 11.5], "rev-vdW-DF2": [11.8, 12.1, 12.2], "optB88-vdW": [10.9, 11.3, 11.6], "spread": [1.2, 1.0, 0.7]}, "notes_on_the_results": {"doubts": ["By r²SCAN+rVV10 at 400 °C its product mostly falls back, so its rate of crossing is an upper limit on its decomposing by this path.", "In C₆H₁₇N₂Si* → CH₂* + C₅H₁₅N₂Si* nothing was followed to the gas. Its products lie where the path ended, which may be far above their lowest places. So the molecule may decompose nearly as fast as it crosses that top."]}}, "notes_on_the_results": {"doubts": ["The layer that we call full hides 36% of the face, not counting the face's own groups, and has an opening 6.7 Å wide. Molecules in another form might fill that."]}}, "SiO₂": {"form": "a layer of SiC₄H₁₂N from SiMe₂(NMe₂)₂, held by Si–O bonds, in place of some of the face's H (SiMe₂(NMe₂)₂ + H* → SiC₄H₁₂N* + C₂H₇N)", "molecules_in_the_cell": 3, "molecules_per_nm2": 2.1, "height_Å": 3.8, "bonds_to_the_face": {"Si–O": {"for_each_molecule": 1.0, "mean_Å": 1.68}}, "share_of_the_face_hidden_from_above": 0.74, "widest_opening_from_above_Å": 4.0, "widest_opening_with_one_missing_Å": 6.1, "face's_protons_left_in_the_cell": {"O–H": 3}, "energy_of_adding_the_first_eV": {"r²SCAN+rVV10": -1.47, "rev-vdW-DF2": -1.4, "optB88-vdW": -1.56, "HSE06-D3(BJ)": -1.49, "ωB97M-V": -1.41, "spread": "0.16 eV (11%)"}, "loss_by_heat": {"equation": "C₄H₁₂NOSi* + H* → C₄H₁₃NOSi", "doubts": ["Some of these results are doubtful; see the notes after them."], "top_eV": {"r²SCAN+rVV10": 2.06, "rev-vdW-DF2": 1.89, "optB88-vdW": 1.96, "HSE06-D3(BJ)": 2.03, "ωB97M-V": 2.03, "spread": "0.17 eV (8%)"}, "reaction_energy_with_the_by_product_in_the_gas_eV": {"r²SCAN+rVV10": 2.52, "rev-vdW-DF2": 2.26, "optB88-vdW": 2.59, "HSE06-D3(BJ)": 2.54, "ωB97M-V": 2.56, "spread": "0.33 eV (13%)"}, "vibrations": "calculated", "log10_rate_per_molecule_per_second": {"r²SCAN+rVV10": [-6.6, -2.2, 0.6], "rev-vdW-DF2": [-4.9, -0.9, 1.7], "optB88-vdW": [-5.7, -1.5, 1.2], "HSE06-D3(BJ)": [-6.3, -2.0, 0.8], "ωB97M-V": [-6.3, -1.9, 0.8], "spread": [1.7, 1.3, 1.1]}, "notes_on_the_results": {"doubts": ["Another proposed path, which might be lower, came to nothing in DFT.", "A path with a saddle 0.22 eV lower was passed over, for its poorer product or its other stages.", "The layer is crowded, in that its weakest molecule gains 0.5 eV less than a lone one in r²SCAN+rVV10. Any one molecule's loss can relieve that, so a fast loss may only thin the layer."]}}, "loss_by_H₂": {"equation": "C₄H₁₂NSi* + H₂ → C₄H₁₃NSi + H*", "doubts": ["Some of these results are doubtful; see the notes after them."], "top_eV": {"r²SCAN+rVV10": 2.58, "rev-vdW-DF2": 2.46, "optB88-vdW": 2.59, "HSE06-D3(BJ)": 2.54, "ωB97M-V": 2.76, "spread": "0.30 eV (12%)"}, "reaction_energy_with_the_by_product_in_the_gas_eV": {"r²SCAN+rVV10": 1.38, "rev-vdW-DF2": 1.21, "optB88-vdW": 1.52, "HSE06-D3(BJ)": 1.34, "ωB97M-V": 1.49, "spread": "0.31 eV (22%)"}, "vibrations": "calculated", "log10_rate_per_molecule_per_second": {"r²SCAN+rVV10": [-21.8, -16.1, -12.6], "rev-vdW-DF2": [-20.7, -15.3, -11.9], "optB88-vdW": [-21.9, -16.3, -12.7], "HSE06-D3(BJ)": [-21.4, -15.9, -12.3], "ωB97M-V": [-23.6, -17.5, -13.7], "spread": [2.9, 2.2, 1.8]}, "notes_on_the_results": {"doubts": ["The layer is crowded, in that its weakest molecule gains 0.5 eV less than a lone one in r²SCAN+rVV10. Any one molecule's loss can relieve that, so a fast loss may only thin the layer."]}}}}, "precursor_on_a_full_layer": {"Co(0001)": {"note": "These take the layer as given, though r²SCAN+rVV10 doesn't show it to stay at 250 or 400 or 550 °C.", "cell": "1.47 nm², with 138 atoms in the slab and its layer, 2×2 k-points and a cutoff of 510 eV", "doubts": ["Some of these results are doubtful; see the notes after them."], "not_searched": ["No further reaction was searched, since in the learned potential the precursor reacts freely with the face itself."], "whole_molecule": {"held_by": "bonding of its Mo to the face's Co and bonding of its Cl to the face's Co", "shortest_distances_Å": {"its Cl to the face's Co": 2.35, "its Mo to the face's Co": 2.43}, "height_of_its_Mo_above_the_undisturbed_layer's_highest_heavy_atom_Å": -2.5, "bader_charge_of_the_bound_molecule_e": -1.61, "binding_energy_eV": {"r²SCAN+rVV10": -4.81, "rev-vdW-DF2": -4.12, "optB88-vdW": -4.13, "spread": "0.69 eV (14%)"}, "vibrations": "estimated", "desorption": {"log10_prefactor_per_second_at_400_C": 17.9, "log10_rate_constant_per_second": {"r²SCAN+rVV10": [-27.2, -17.1, -10.7], "rev-vdW-DF2": [-20.5, -11.9, -6.5], "optB88-vdW": [-20.5, -11.9, -6.5], "spread": [6.7, 5.2, 4.2]}}}, "fastest_reaction_by_r²SCAN+rVV10_at_400_C": {"equation": "MoCl₅ → its products* (Mo–Cl parted)", "doubts": ["Some of these results are doubtful; see the notes after them."], "sort": "the reaction of a pose as DFT relaxed it", "reaction_energy_eV": {"r²SCAN+rVV10": -5.15, "rev-vdW-DF2": -4.35, "optB88-vdW": -4.38, "spread": "0.80 eV (16%)"}, "vibrations": "estimated", "notes_on_the_results": {"doubts": ["No barrier was found on the path to its product, so its rate is an upper limit.", "That nothing hinders its way from the gas is the learned potential's finding alone."]}}, "log10_rate_of_the_fastest_reaction_per_site_per_second": {"r²SCAN+rVV10": [4.1, 4.1, 4.0], "rev-vdW-DF2": [4.1, 4.1, 4.0], "optB88-vdW": [4.1, 4.1, 4.0], "spread": [0.0, 0.0, 0.0]}, "other_reactions": [{"equation": "MoCl₅ → MoCl₄* + Cl*", "doubts": ["Some of these results are doubtful; see the notes after them."], "r²SCAN+rVV10": {"top_eV": -4.81, "reaction_energy_eV": -5.76}, "notes_on_the_results": {"doubts": ["Other bonds changed too, or an inhibitor was pushed up, and the energies include that."]}}], "notes_on_the_results": {"doubts": ["The search moved inhibitors by up to 2.1 Å across the face, and the energies include that. No barrier to those moves was calculated, so the layer may block more than this shows."]}}, "SiO₂": {"note": "These take the layer as given, though r²SCAN+rVV10 doesn't show it to stay at 550 °C.", "cell": "1.45 nm², with 152 atoms in the slab and its layer, 1×1 k-points and a cutoff of 540 eV", "not_searched": ["The clean face's reaction MoCl₅ → MoCl₄* + Cl* wasn't searched here."], "whole_molecule": {"held_by": "bonding of its Mo to an inhibitor's N", "shortest_distances_Å": {"its Mo to an inhibitor's N": 2.49}, "height_of_its_Mo_above_the_undisturbed_layer's_highest_heavy_atom_Å": 2.3, "bader_charge_of_the_bound_molecule_e": -0.22, "binding_energy_eV": {"r²SCAN+rVV10": -0.99, "rev-vdW-DF2": -0.85, "optB88-vdW": -1.03, "HSE06-D3(BJ)": -0.94, "spread": "0.18 eV (18%)"}, "vibrations": "estimated", "desorption": {"log10_prefactor_per_second_at_400_C": 18.2, "log10_rate_constant_per_second": {"r²SCAN+rVV10": [8.9, 11.0, 12.3], "rev-vdW-DF2": [10.3, 12.1, 13.2], "optB88-vdW": [8.5, 10.7, 12.1], "HSE06-D3(BJ)": [9.5, 11.5, 12.7], "spread": [1.8, 1.4, 1.1]}}}, "fastest_reaction_by_r²SCAN+rVV10_at_400_C": {"equation": "O–H* + MoCl₅ → O–MoCl₄* + HCl", "sort": "exchange of its Cl with the face's O–H", "lengths_at_its_top_Å": {"O–H, parting": 1.29, "H–Cl, forming": 1.5, "Mo–O, forming": 1.99}, "barrier_eV": {"r²SCAN+rVV10": 1.15, "rev-vdW-DF2": 1.25, "optB88-vdW": 1.16, "HSE06-D3(BJ)": 1.3, "spread": "0.15 eV (13%)"}, "top_eV": {"r²SCAN+rVV10": 0.15, "rev-vdW-DF2": 0.4, "optB88-vdW": 0.13, "HSE06-D3(BJ)": 0.37, "spread": "0.27 eV (180%)"}, "desorption_barrier_of_the_by_product_eV": "The products lie under 0.1 eV higher apart than where the path ended, which may be a strained state.", "vibrations": "calculated and from the clean face and estimated", "log10_prefactor_per_second_at_400_C": 13.2}, "log10_rate_of_the_fastest_reaction_per_site_per_second": {"r²SCAN+rVV10": [-2.7, -2.4, -2.1], "rev-vdW-DF2": [-5.0, -4.2, -3.6], "optB88-vdW": [-2.4, -2.2, -2.0], "HSE06-D3(BJ)": [-4.7, -3.9, -3.4], "spread": [2.6, 2.0, 1.6]}, "other_reactions": [{"equation": "O–[C₄H₁₂NSi]* + MoCl₅ → O–MoCl₄* + [C₄H₁₂NSi]Cl, where the inhibitor's group is in square brackets", "r²SCAN+rVV10": {"top_eV": 1.5}}]}}, "precursor_on_a_layer_with_one_molecule_missing": {"Co(0001)": "The cell holds one molecule, so this is the clean surface.", "SiO₂": {"note": "These take the layer as given, though r²SCAN+rVV10 doesn't show it to stay at 550 °C.", "cell": "1.45 nm², with 135 atoms in the slab and its layer, 1×1 k-points and a cutoff of 540 eV", "not_searched": ["The clean face's reaction MoCl₅ → MoCl₄* + Cl* wasn't searched here."], "whole_molecule": {"held_by": "bonding of its Mo to an inhibitor's N", "shortest_distances_Å": {"its Mo to an inhibitor's N": 2.46}, "height_of_its_Mo_above_the_undisturbed_layer's_highest_heavy_atom_Å": 1.6, "bader_charge_of_the_bound_molecule_e": -0.17, "binding_energy_eV": {"r²SCAN+rVV10": -0.81, "rev-vdW-DF2": -0.68, "optB88-vdW": -0.85, "HSE06-D3(BJ)": -0.83, "spread": "0.17 eV (21%)"}, "vibrations": "estimated", "desorption": {"log10_prefactor_per_second_at_400_C": 17.6, "log10_rate_constant_per_second": {"r²SCAN+rVV10": [10.1, 11.8, 12.8], "rev-vdW-DF2": [11.3, 12.8, "at once"], "optB88-vdW": [9.7, 11.5, 12.6], "HSE06-D3(BJ)": [9.9, 11.7, 12.7], "spread": [1.6, 1.3, null]}}}, "fastest_reaction_by_r²SCAN+rVV10_at_400_C": {"equation": "O–H* + MoCl₅ → O–MoCl₄* + HCl", "sort": "exchange of its Cl with the face's O–H", "lengths_at_its_top_Å": {"O–H, parting": 1.42, "H–Cl, forming": 1.41, "Mo–O, forming": 2.04}, "barrier_eV": {"r²SCAN+rVV10": 0.82, "rev-vdW-DF2": 0.91, "optB88-vdW": 0.79, "HSE06-D3(BJ)": 0.88, "spread": "0.12 eV (15%)"}, "top_eV": {"r²SCAN+rVV10": 0.01, "rev-vdW-DF2": 0.23, "optB88-vdW": -0.06, "HSE06-D3(BJ)": 0.06, "spread": "0.29 eV"}, "reaction_energy_with_the_by_product_in_the_gas_eV": {"r²SCAN+rVV10": -0.09, "rev-vdW-DF2": 0.03, "optB88-vdW": -0.21, "HSE06-D3(BJ)": -0.17, "spread": "0.24 eV"}, "desorption_barrier_of_the_by_product_eV": {"r²SCAN+rVV10": 0.32, "rev-vdW-DF2": 0.3, "optB88-vdW": 0.38, "HSE06-D3(BJ)": 0.34, "spread": "0.08 eV (25%)"}, "vibrations": "calculated and from the clean face and estimated", "log10_prefactor_per_second_at_400_C": 13.2, "notes_on_the_results": {"doubts": ["The search met a form of the layer that lies 0.30 eV below the one that it was given, and its energies count from that."]}}, "log10_rate_of_the_fastest_reaction_per_site_per_second": {"r²SCAN+rVV10": [-0.7, -0.7, -0.6], "rev-vdW-DF2": [-2.8, -2.3, -2.0], "optB88-vdW": [0.1, -0.1, -0.2], "HSE06-D3(BJ)": [-1.1, -1.0, -0.9], "spread": [2.9, 2.2, 1.8]}, "other_reactions": [{"equation": "O–[C₄H₁₂NSi]* + MoCl₅ → O–MoCl₄* + [C₄H₁₂NSi]Cl, where the inhibitor's group is in square brackets", "r²SCAN+rVV10": {"top_eV": 1.42, "reaction_energy_with_the_by_product_in_the_gas_eV": 0.13}, "notes_on_the_results": {"doubts": ["The search met a form of the layer that lies 0.30 eV below the one that it was given, and its energies count from that."]}}], "notes_on_the_results": {"doubts": ["The search met a form of the layer that lies 0.30 eV below the one that it was given, and its energies count from that.", "The precursor binds less strongly here than on the full layer. That layer's pose was tried here too, less the missing molecule, and did worse than there."]}}}, "comparison": {"about": "These are calculated steps on ideal slabs, and no forecast of whether or where a film grows, even where the methods agree. A rule that we built on such steps called 22 of 50 published cases of selective deposition rightly (44%), where always saying “no selectivity” gets 25. What follows comes from the same states as the rates above. The precursor's uptake is how often an empty site gains it for at least a second. Where the bound molecule stays that long, every collision is assumed to count, less any that a calculated saddle before that state turns back. Otherwise it's the collisions times the chance of its likeliest reaction that leaves its central atom there. It has a range where a product can fall back or carry that atom off, or where the whole molecule, if it ignored its neighbours, would fill most sites but leaves within a second, as the further step that uses that state up takes a second or no time. Where r²SCAN+rVV10 has a by-product leave within that second, its calculated exit is the further step, and gives no range. By our own criterion the inhibitor stays where a lone molecule takes the layer's form within 100 s at 100 Pa, and then can't return to the gas within a second. A form that loses an H to a metal, or an acidic one to a bare metallic nitride's N or a metal's adsorbed O (whose hop to the metal is assumed), stays instead unless it's over 0.2 eV uphill in free energy, with that H adsorbed or gone as H₂ at 0.1 Pa, and always where we lack the H's energy. The layer is then taken to be complete, unless heat removes one of its molecules, or takes one over the top of a scission on a metal (other than a β hydrogen's), within a second, which may only thin it, and the precursor then has no rate. Nor has it where a form that wouldn't last crosses such a top, or loses one of two fragments other than H, sooner than it returns to the gas. Otherwise, where no form stays the surface is taken to be clean, though a few molecules may still break there, and where only another form does, whose layer wasn't calculated, the precursor has no rate. A layer is full by our own cut-off on what a further molecule gains, and a missing molecule's site is as it was before the inhibitor came. Further bonds, cross-links and reactions of a molecule's leftover ligands are left out, and only a few sorts of loss were searched. A form that has given off a by-product is assumed not to return, though on a hydroxylated oxide it might, by taking a neighbouring OH's proton.", "the_inhibitor's_fate": {"Co(0001)": {"note": "These leave out a possible way of decomposing, which wasn't searched.", "r²SCAN+rVV10": ["thins or decomposes", "thins or decomposes", "thins or decomposes"], "rev-vdW-DF2": ["thins or decomposes", "thins or decomposes", "thins or decomposes"], "optB88-vdW": ["thins or decomposes", "thins or decomposes", "thins or decomposes"]}, "SiO₂": {"r²SCAN+rVV10": ["stays", "stays", "thins or decomposes"], "rev-vdW-DF2": ["stays", "stays", "thins or decomposes"], "optB88-vdW": ["stays", "stays", "thins or decomposes"], "HSE06-D3(BJ)": ["stays", "stays", "thins or decomposes"], "ωB97M-V": ["stays", "stays", "thins or decomposes"]}}, "log10_of_the_precursor's_uptake_on_Co(0001)_over_that_on_SiO₂": {"without the inhibitor": {"r²SCAN+rVV10": [1.0, 1.8, 2.2], "rev-vdW-DF2": [2.0, 2.5, 2.8], "optB88-vdW": [0.0, 0.4, 1.0], "spread": [2.0, 2.1, 1.8]}}, "at_400_C": {"the inhibitor": "By r²SCAN+rVV10, on Co(0001) the inhibitor thins or decomposes, and on SiO₂ it stays. On Co(0001) heat breaks up a molecule of the layer in very roughly 10^-11 s (C₆H₁₇N₂Si* → CH₂* + C₅H₁₅N₂Si*, +0.1 eV), though its fragments may rejoin. What that leaves can differ from the calculated gap. On SiO₂ heat removes a better-held molecule of the layer in very roughly 10^2 s (C₄H₁₂NOSi* + H* → C₄H₁₃NOSi, +2.5 eV), which may only thin it, as it's crowded. What that leaves can differ from the calculated gap. On SiO₂ one more molecule would still lower the free energy, by up to 0.5 eV, so a real layer may be denser, and may block better. On SiO₂ each of its molecules keeps a reactive group on its Si, whose further reactions are left out.", "without the inhibitor": "By r²SCAN+rVV10, on Co(0001) the precursor binds by 4.7 eV and stays, and is assumed to be taken up at every collision, which is an upper limit, as any barrier on its way in is left out. On Co(0001) its bound state already has a bond far longer than in the gas, and so is partly reacted. On SiO₂ the precursor is taken up by reacting (O–H* + MoCl₅ → O–MoCl₄* + HCl), at about 10^2 s⁻¹. On SiO₂ that reaction may have an easier way than the one that is given, so the rate may be too low. Its calculated uptake is at least tenfold faster on Co(0001) by r²SCAN+rVV10 and rev-vdW-DF2, but within tenfold on the two by optB88-vdW. It's over 1 s⁻¹ on both by all 3 methods."}}, "run_times": {"about": "Measured hours of all the calculations that this pair draws on, most of which other records share. A card is a GPU.", "programs": ["dft", "dft", "PET-MAD-S 1.6.0", "PET-OMat-S 1.0.0", "simple-dftd3 1.7"], "r²SCAN+rVV10": {"core_hours": 2030.87}, "rev-vdW-DF2": {"core_hours": 142.19}, "optB88-vdW": {"core_hours": 117.58}, "HSE06-D3(BJ)": {"core_hours": 14.32, "card_hours": 0.23}, "ωB97M-V": {"core_hours": 26.1, "card_hours": 0.1}, "searches, and other runs": {"core_hours": 510.41, "card_hours": 0.17}}}